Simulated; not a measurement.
{"title": "A matched pair for the selective deposition of Mo: MoCl₅, with BuPO₃H₂ as the inhibitor, on oxidised W and on SiO₂", "precursor": "MoCl₅ [molybdenum pentachloride]", "inhibitor": "BuPO₃H₂ [butylphosphonic acid]", "co-reactant": "H₂ [hydrogen]", "series": ["Selective deposition: MoCl₅ [molybdenum pentachloride], after BuPO₃H₂ [butylphosphonic acid], on two surfaces. The first is each member in turn, and the second is amorphous SiO₂ with 4.1 OH per nm²", "Selective deposition: MoCl₅ [molybdenum pentachloride], after each inhibitor, on two surfaces. The first is amorphous WO₃ with 4.1 OH per nm² (a model of tungsten's native oxide), and the second is amorphous SiO₂ with 4.1 OH per nm²"], "method": "Plane-wave PAW DFT, on periodic slabs. Learned potentials quenched any glass and proposed the poses and paths, and r²SCAN+rVV10 refined the lowest, so it gives the structures, bond lengths and charges. The other functionals' energies are single points on those structures, with hybrids only where the slab has a gap. A lower pose or path may exist, and only a few sorts of first reaction were searched. On a layer those were up to three sorts at what is left of the surface, and one attack on the inhibitor.", "known_errors": "Such calculations failed our test of whether they predict a measured selectivity. A kinetic rule, which we fixed beforehand, turned their energies into a call of growth on one surface, on the other, or with no selectivity. It was right for 22 of 50 published cases (44%), where always saying “no selectivity” is right for 25. Of the 25 selective cases it got 6 and had 3 backwards, and it called 9 of the other 25 selective. Where all the functionals agreed it was right for 19 of 38. On 24 further cases it got 11, as does that same guess. This tests the slabs, the energies and that rule together, and says nothing of any one energy's accuracy. The simpler comparisons of rates that are given here weren't tested themselves, and neither they nor the methods' agreement should be read as a forecast of whether or where a film grows. Each surface is one small, ideal patch, which is taken to stay as it is. A rate is that of the most reactive site that was found, however scarce, so a face with few such sites can seem as reactive as one with many. Steps, grain boundaries, dirt, later reactions, the precursor's decomposition in the gas and the growth of nuclei are left out, so a ratio of first steps' rates isn't a film's selectivity. This method's transition states missed our check against measurements: r²SCAN+rVV10 put 18 of 19, mostly of small molecules on silicon and metals, lower against the gas than experiments do, and was off by 0.38 eV on average (76% of their mean size, or 3.7 decades in a rate at 250 °C), and rev-vdW-DF2 by 0.30 eV (59%). A second check judged r²SCAN+rVV10's mean errors by pass marks that we fixed beforehand. Its measurements are mostly of small molecules, and its desorptions mostly of weakly bound ones, near 200 K. The 55 free-energy barriers to desorption from metals were 22% off, mostly too high, which passes, but is no better than guessing one value for all (rev-vdW-DF2 was 30% off, mostly too low, and misses). Without Au and Ag r²SCAN+rVV10's error is 32%, which would miss. The 31 on bare oxides and graphite were 18% off, which passes (rev-vdW-DF2 was 29% off, and misses). The 20 prefactors of desorption were 1.5 decades off, mostly too high, which only just passes, but is no better than guessing one value for all. The 16 free-energy barriers to a first reaction on metals were 26% off, mostly too low, which misses (rev-vdW-DF2 was 26% off, mostly too low, and misses). The 14 free-energy barriers to a layer's decomposition on metals were 51% off, mostly too high, which misses, and is no better than guessing one value for all (rev-vdW-DF2 was 50% off, and misses). The worst was four times too high, in a perfect layer that left its fragments no free site, and 3 more layers gave no value. The 10 chances that a precursor reacts at a collision were 4.2 decades off, too high in 8, which misses, and is no better than guessing one value for all (rev-vdW-DF2 was 4.0 decades off, too high in 8, and misses). About half of those references are our estimates from the dose that saturates a face, whereas the calculation is for its best site. The 12 chances that H₂ or CH₄ reacts at a collision with a metal were 1.6 decades off, too high in 12, which passes (rev-vdW-DF2 was 1.0 decades off, too high in 10, and passes). The 43 full layers' densities were 27% off, which misses. On metals the outcome was right for 42 of 43 molecules that react on heating, and 18 of 27 that leave whole, which misses. Another 5 of its slowest cases hadn't ended. No rate was checked for a precursor of Mo, Ru or Hf, on a native oxide, or for any precursor on a layer. The SiO₂ slab isn't in its lowest form. The values here count from the slab as it was prepared, unless they say otherwise.", "definitions": "Energies are electronic ones, in eV, with no zero-point term. A binding energy, a top and a reaction energy count from the surface and the molecule apart, and are negative where they lie lower. A reaction's top is its highest saddle, or what stands in for one, and its products may lie higher still. Its barrier is that top above the whole molecule's bound state, as it's given. No barrier was searched between that state and the gas or a path's start, so the desorption barrier is taken as the binding's size. A reaction's values are those of the site where its path was followed, and its product may lie lower at another. A table of the fastest reaction's rates takes each method's own fastest at each temperature. But on a layer each reaction's way in from the gas was followed too, and gives the top where it's the harder step. A layer's loss counts from the intact layer, with any co-reactant apart. It's that of one of the better-held molecules, so a weaker one may go sooner, and the last ones later. A method that has no value for it is given r²SCAN+rVV10's in the fates. Those and the uptakes are a freshly dosed layer's, before any co-reactant. A star marks what is bound to the surface, and ·H a molecule or ligand that has taken up a hydrogen.", "rates": {"about": "Rates are by transition-state theory, from each named method's energies on r²SCAN+rVV10's structures, with a value for each temperature. The spread is the range of the methods' logarithms. rev-vdW-DF2 and optB88-vdW are close kin, so their agreement shows little. Gases are ideal, with their translation, rigid rotation, symmetry number and spin. Calculated vibrations are r²SCAN+rVV10's harmonic ones, of the whole molecule and of the surface's light atoms that it engages. A small imaginary one counts as real, and any under 50 cm⁻¹ is raised to that. Vibrations from the clean face are r²SCAN+rVV10's harmonic ones for the same sort of state without the inhibitor, so they leave out any entropy that crowding takes. Estimated vibrations come from a rule of ours, which turns a gas's rigid motions into soft vibrations and is fitted to calculated ones, so their prefactors are only typical ones. On 919 calculated states, most of them outside that fit, it misses the free energy's thermal part by 12% on average (about 13-fold in a rate at 280 °C), and by far more with bulky ligands, so it's shifted to match a like calculated state where there is one. Every site is taken to cover 0.2 nm², to match the calculated one, to ignore its neighbours and to trap each molecule that strikes it while it's empty. Desorption follows from that by detailed balance. “At once” marks a constant over kT/h, about 10¹³ s⁻¹, where this theory fails and no spread is given. A reaction's rate is how fast an unreacted site is converted for good, if that were its only reaction. A product can fall back until its by-product leaves, or until a further step uses it up, which is assumed to take a second. Only the time that a site spends unreacted is counted, so a rate can exceed that step's. A reaction with no barrier, whose product lies below the bound molecule, is taken straight from the gas, with no wait as that molecule, so its rate is an upper limit. A layer's group that leaves as a molecule counts as lost only once it's in the gas. The rate includes the wait for a molecule, so it can't exceed the collisions, and methods that all reach that limit may still differ on the barrier. Tunnelling, other conformers and a weakly bound molecule's free gliding are left out, so the spread isn't the whole error. These are single steps on an ideal face, and not rates of growth.", "celsius": [250, 400, 550], "pressures_Pa": {"precursor": 10, "inhibitor": 100, "co-reactant": 100}}, "surfaces": {"oxidised W": {"is": "amorphous WO₃ with 4.1 OH per nm² (a model of tungsten's native oxide)", "note": "This is one patch of 1.5 nm² of one glass, whose sites differ from each other and from other patches'. All of its W is W(VI), where a real native oxide has lower oxides and the metal beneath it, which can take or give electrons.", "slab's_band_edges_from_the_vacuum_eV": {"r²SCAN+rVV10": {"highest_filled": -8.19, "lowest_empty": -5.36}, "HSE06-D3(BJ)": {"highest_filled": -8.97, "lowest_empty": -5.14}}}, "SiO₂": {"is": "amorphous SiO₂ with 4.1 OH per nm²", "note": "This is one patch of 1.5 nm² of one glass, whose sites differ from each other and from other patches'. It has strained small rings, and hollows about 5 Å deep.", "slab's_band_edges_from_the_vacuum_eV": {"r²SCAN+rVV10": {"highest_filled": -8.15, "lowest_empty": -1.93}, "HSE06-D3(BJ)": {"highest_filled": -9.09, "lowest_empty": -1.75}}}}, "precursor_on_the_clean_surfaces": {"oxidised W": {"cell": "1.46 nm², 105 atoms before the gas, 1×1 k-points and 540 eV", "doubts": ["Some of these results are doubtful; see the notes after them."], "whole_molecule": {"held_by": "1 bond between its Mo and the face's O, 2 bonds between its Cl and the face's W and 1 hydrogen bond between its Cl and the face's H", "shortest_distances_Å": {"its Mo to the face's O": 1.78, "its Cl to the face's W": 2.46, "its Cl to the face's H": 2.29}, "its_most_stretched_bond": "Mo–Cl, by 17%", "bader_charge_of_the_bound_molecule_e": -0.25, "binding_energy_eV": {"r²SCAN+rVV10": -1.43, "rev-vdW-DF2": -1.2, "optB88-vdW": -1.45, "HSE06-D3(BJ)": -1.47, "spread": "0.27 eV (19%)"}, "vibrations": "calculated", "desorption": {"log10_prefactor_per_second_at_400_C": 17.9, "log10_rate_constant_per_second": {"r²SCAN+rVV10": [5.4, 8.2, 9.9], "rev-vdW-DF2": [7.6, 9.9, 11.4], "optB88-vdW": [5.3, 8.1, 9.9], "HSE06-D3(BJ)": [5.1, 7.9, 9.7], "spread": [2.5, 2.0, 1.7]}}}, "fastest_reaction_by_r²SCAN+rVV10_at_400_C": {"equation": "O–H* + MoCl₅ → O–MoCl₄* + HCl", "doubts": ["Some of these results are doubtful; see the notes after them."], "sort": "exchange of its Cl with the face's O–H", "lengths_at_its_top_Å": {"O–H, parting": 2.55, "H–Cl, forming": 1.3, "Mo–O, forming": 1.98}, "reaction_energy_with_the_by_product_in_the_gas_eV": {"r²SCAN+rVV10": 0.18, "rev-vdW-DF2": 0.22, "optB88-vdW": 0.02, "HSE06-D3(BJ)": 0.13, "spread": "0.20 eV (111%)"}, "the_same_with_the_product_settled_to_a_lower_form_which_the_rates_do_not_use_eV": {"r²SCAN+rVV10": -0.74, "rev-vdW-DF2": -0.64, "optB88-vdW": -0.85, "HSE06-D3(BJ)": -0.67, "spread": "0.21 eV (28%)"}, "desorption_barrier_of_the_by_product_eV": {"r²SCAN+rVV10": 0.39, "rev-vdW-DF2": 0.34, "optB88-vdW": 0.4, "HSE06-D3(BJ)": 0.41, "spread": "0.07 eV (18%)"}, "vibrations": "calculated", "log10_prefactor_per_second_at_400_C": 13.8, "notes_on_the_results": {"doubts": ["Another proposed path, which might be lower, came to nothing in DFT."]}}, "other_reactions": [{"equation": "MoCl₅ → MoCl₄* + Cl*", "doubts": ["Some of these results are doubtful; see the notes after them."], "r²SCAN+rVV10": {"reaction_energy_eV": -1.09}, "notes_on_the_results": {"doubts": ["At 400 °C its product mostly falls back.", "Its saddle is very loose, or another motion's."]}}], "notes_on_the_results": {"doubts": ["D3's coefficients for W switch near these structures, by a step of about 0.13 eV for each such atom, so HSE06-D3(BJ)'s values are less sure."]}}, "SiO₂": {"cell": "1.45 nm², 101 atoms before the gas, 1×1 k-points and 540 eV", "whole_molecule": {"held_by": "1 bond between its Mo and the face's O and 1 hydrogen bond between its Cl and the face's H", "shortest_distances_Å": {"its Mo to the face's O": 2.28, "its Cl to the face's H": 2.11}, "bader_charge_of_the_bound_molecule_e": -0.04, "binding_energy_eV": {"r²SCAN+rVV10": -1.08, "rev-vdW-DF2": -0.9, "optB88-vdW": -1.18, "HSE06-D3(BJ)": -1.15, "spread": "0.28 eV (26%)"}, "vibrations": "calculated", "desorption": {"log10_prefactor_per_second_at_400_C": 17.6, "log10_rate_constant_per_second": {"r²SCAN+rVV10": [8.3, 10.4, 11.7], "rev-vdW-DF2": [10.0, 11.7, 12.8], "optB88-vdW": [7.4, 9.7, 11.1], "HSE06-D3(BJ)": [7.6, 9.9, 11.3], "spread": [2.6, 2.0, 1.7]}}}, "fastest_reaction_by_r²SCAN+rVV10_at_400_C": {"equation": "O–H* + MoCl₅ → O–MoCl₄* + HCl", "doubts": ["Some of these results are doubtful; see the notes after them."], "sort": "exchange of its Cl with the face's O–H", "lengths_at_its_top_Å": {"O–H, parting": 1.83, "H–Cl, forming": 1.31, "Mo–O, forming": 1.96}, "reaction_energy_with_the_by_product_in_the_gas_eV": {"r²SCAN+rVV10": -0.2, "rev-vdW-DF2": -0.15, "optB88-vdW": -0.4, "HSE06-D3(BJ)": -0.35, "spread": "0.25 eV (125%)"}, "the_same_with_the_product_settled_to_a_lower_form_which_the_rates_do_not_use_eV": {"r²SCAN+rVV10": -0.67, "rev-vdW-DF2": -0.5, "optB88-vdW": -0.65, "HSE06-D3(BJ)": -0.72, "spread": "0.22 eV (33%)"}, "desorption_barrier_of_the_by_product_eV": {"r²SCAN+rVV10": 0.34, "rev-vdW-DF2": 0.31, "optB88-vdW": 0.4, "HSE06-D3(BJ)": 0.37, "spread": "0.09 eV (26%)"}, "vibrations": "calculated", "log10_prefactor_per_second_at_400_C": 13.3, "notes_on_the_results": {"doubts": ["Another proposed path, which might be lower, came to nothing in DFT."]}}, "other_reactions": [{"equation": "MoCl₅ → MoCl₄* + Cl*", "no_result": "DFT followed it, but its top, its product or its rate was unsound, so its values are left out. As calculated it wasn't clearly faster than those that are given, though it might be."}]}}, "inhibitor_on_the_clean_surfaces": {"oxidised W": {"cell": "1.46 nm², 105 atoms before the gas, 1×1 k-points and 540 eV", "doubts": ["Some of these results are doubtful; see the notes after them."], "whole_molecule": {"held_by": "2 hydrogen bonds between its O and the face's H, 2 hydrogen bonds between its H and the face's O and 1 hydrogen bond between its P and the face's H", "shortest_distances_Å": {"its O to the face's H": 1.35, "its H to the face's O": 1.68, "its P to the face's H": 2.57}, "its_most_stretched_bond": "O–H, by 3%", "bader_charge_of_the_bound_molecule_e": 0.07, "binding_energy_eV": {"r²SCAN+rVV10": -1.66, "rev-vdW-DF2": -1.57, "optB88-vdW": -1.75, "HSE06-D3(BJ)": -1.62, "ωB97M-V": -1.56, "spread": "0.19 eV (11%)"}, "vibrations": "calculated", "desorption": {"log10_prefactor_per_second_at_400_C": 19.7, "log10_rate_constant_per_second": {"r²SCAN+rVV10": [4.0, 7.5, 9.7], "rev-vdW-DF2": [4.8, 8.1, 10.2], "optB88-vdW": [3.1, 6.8, 9.2], "HSE06-D3(BJ)": [4.3, 7.8, 9.9], "ωB97M-V": [4.9, 8.2, 10.3], "spread": [1.8, 1.4, 1.1]}}}, "fastest_reaction_by_r²SCAN+rVV10_at_400_C": {"equation": "OH* + BuPO₃H₂ → O₂P(OH)Bu* + H₂O", "doubts": ["Some of these results are doubtful; see the notes after them."], "sort": "condensation of its O–H with the face's O–H group", "lengths_at_its_top_Å": {"O–H, parting": 1.23, "H–O, forming": 1.18, "W–O, forming": 2.08}, "reaction_energy_with_the_by_product_in_the_gas_eV": {"r²SCAN+rVV10": -1.16, "rev-vdW-DF2": -1.09, "optB88-vdW": -1.28, "HSE06-D3(BJ)": -1.42, "ωB97M-V": -1.17, "spread": "0.33 eV (28%)"}, "vibrations": "calculated and estimated", "log10_prefactor_per_second_at_400_C": 12.1, "notes_on_the_results": {"doubts": ["A constrained structure stands in for its transition state, so its rate is rough."]}}, "other_reactions": [{"equation": "BuPO₃H₂ → PC₄H₁₁O₃(H)*, with what it took from the face in brackets", "r²SCAN+rVV10": {"reaction_energy_eV": -1.71}, "notes_on_the_results": {"doubts": ["No barrier was found.", "At 400 °C its product mostly falls back."]}}, {"equation": "BuPO₃H₂ → O₂P(OH)Bu* + H*, by O–H scission", "doubts": ["Some of these results are doubtful; see the notes after them."], "r²SCAN+rVV10": {"reaction_energy_eV": -1.24}, "notes_on_the_results": {"doubts": ["At 400 °C its product mostly falls back.", "Another proposed path, which might be lower, came to nothing in DFT.", "Its product is only a shoulder just past the saddle, and no settled form of it was found."]}}], "notes_on_the_results": {"doubts": ["D3's coefficients for W switch near these structures, by a step of about 0.13 eV for each such atom, so HSE06-D3(BJ)'s values are less sure."]}}, "SiO₂": {"cell": "1.45 nm², 101 atoms before the gas, 1×1 k-points and 540 eV", "whole_molecule": {"held_by": "2 hydrogen bonds between its O and the face's H and 2 hydrogen bonds between its H and the face's O", "shortest_distances_Å": {"its O to the face's H": 1.61, "its H to the face's O": 1.77}, "bader_charge_of_the_bound_molecule_e": 0.02, "binding_energy_eV": {"r²SCAN+rVV10": -1.62, "rev-vdW-DF2": -1.52, "optB88-vdW": -1.73, "HSE06-D3(BJ)": -1.7, "ωB97M-V": -1.57, "spread": "0.21 eV (13%)"}, "vibrations": "calculated", "desorption": {"log10_prefactor_per_second_at_400_C": 20.5, "log10_rate_constant_per_second": {"r²SCAN+rVV10": [5.8, 9.1, 11.2], "rev-vdW-DF2": [6.8, 9.9, 11.8], "optB88-vdW": [4.8, 8.3, 10.5], "HSE06-D3(BJ)": [5.0, 8.5, 10.7], "ωB97M-V": [6.3, 9.5, 11.5], "spread": [2.0, 1.6, 1.3]}}}, "fastest_reaction_by_r²SCAN+rVV10_at_400_C": {"equation": "OH* + BuPO₃H₂ → O₂P(OH)Bu* + H₂O", "sort": "condensation of its O–H with the face's O–H group", "lengths_at_its_top_Å": {"O–H, parting": 1.57, "Si–O, parting": 2.0, "H–O, forming": 1.0, "Si–O, forming": 1.71}, "reaction_energy_with_the_by_product_in_the_gas_eV": {"r²SCAN+rVV10": -0.85, "rev-vdW-DF2": -0.8, "optB88-vdW": -0.96, "HSE06-D3(BJ)": -0.97, "ωB97M-V": -0.88, "spread": "0.17 eV (20%)"}, "the_same_with_the_product_settled_to_a_lower_form_which_the_rates_do_not_use_eV": {"r²SCAN+rVV10": -1.06, "rev-vdW-DF2": -1.01, "optB88-vdW": -1.19, "HSE06-D3(BJ)": -1.18, "ωB97M-V": -1.04, "spread": "0.18 eV (17%)"}, "desorption_barrier_of_the_by_product_eV": {"r²SCAN+rVV10": 0.46, "rev-vdW-DF2": 0.36, "optB88-vdW": 0.41, "HSE06-D3(BJ)": 0.38, "ωB97M-V": 0.41, "spread": "0.10 eV (22%)"}, "vibrations": "calculated", "log10_prefactor_per_second_at_400_C": 12.1}, "other_reactions": [{"equation": "BuPO₃H₂ → O₂P(OH)Bu* + H*, by O–H scission, opening one of the face's Si–O bonds", "doubts": ["Some of these results are doubtful; see the notes after them."], "r²SCAN+rVV10": {"reaction_energy_eV": -1.45}, "notes_on_the_results": {"doubts": ["At 400 °C its product mostly falls back.", "Its top has no imaginary vibration among the atoms that were moved, so it's very flat, or needs more of the face to move.", "Its reaction energy is that of a lower form of the product, to which no way was calculated."]}}]}}, "inhibitor_layers": {"oxidised W": {"form": "a layer of PC₄H₁₀O₃ from BuPO₃H₂, held by O–W bonds, in place of some of the face's OH (BuPO₃H₂ + OH* → PC₄H₁₀O₃* + H₂O)", "doubts": ["Some of these results are doubtful; see the notes after them."], "molecules_in_the_cell": 2, "molecules_per_nm2": 1.4, "height_Å": 3.4, "bonds_to_the_face": {"O–W": {"for_each_molecule": 1.0, "mean_Å": 1.94}}, "hydrogen_bonds": {"the face's O–H to its O": {"for_each_molecule": 1.5, "mean_Å": 1.56}, "its O–H to the face's O": {"for_each_molecule": 1.0, "mean_Å": 1.88}}, "share_of_the_face_hidden_from_above": 0.56, "widest_opening_from_above_Å": 5.3, "widest_opening_with_one_missing_Å": 8.0, "face's_protons_left_in_the_cell": {"O–H": 4}, "energy_of_adding_the_first_eV": {"r²SCAN+rVV10": -1.2, "rev-vdW-DF2": -1.11, "optB88-vdW": -1.31, "HSE06-D3(BJ)": -1.25, "ωB97M-V": -1.2, "spread": "0.20 eV (17%)"}, "loss_by_heat": {"equation": "C₄H₁₀O₃P* + H* → BuPO₃H₂", "doubts": ["Some of these results are doubtful; see the notes after them."], "note": "In r²SCAN+rVV10 its top is crossed far faster than this, and the rate is set by the escape of what leaves.", "reaction_energy_with_the_by_product_adsorbed_eV": {"r²SCAN+rVV10": 0.15, "rev-vdW-DF2": 0.14, "optB88-vdW": 0.14, "HSE06-D3(BJ)": 0.17, "ωB97M-V": 0.18, "spread": "0.04 eV (27%)"}, "reaction_energy_with_the_by_product_in_the_gas_eV": {"r²SCAN+rVV10": 2.6, "rev-vdW-DF2": 2.37, "optB88-vdW": 2.67, "HSE06-D3(BJ)": 2.63, "ωB97M-V": 2.66, "spread": "0.30 eV (12%)"}, "vibrations": "calculated", "notes_on_the_results": {"doubts": ["D3's coefficients for W switch near these structures, by a step of about 0.13 eV for each such atom, so HSE06-D3(BJ)'s values are less sure."]}}, "loss_by_H₂": {"equation": "C₄H₁₀O₃P* + H₂ → BuPO₃H₂ + H*", "doubts": ["Some of these results are doubtful; see the notes after them."], "vibrations": "calculated", "notes_on_the_results": {"doubts": ["Another proposed path, which might be lower, came to nothing in DFT.", "D3's coefficients for W switch near these structures, by a step of about 0.13 eV for each such atom, so HSE06-D3(BJ)'s values are less sure."]}}, "notes_on_the_results": {"doubts": ["The layer that we call full hides 56% of the face, not counting the face's own groups, and has an opening 5.3 Å wide. One more molecule can be added, and only our criterion on its energy stops the layer there.", "D3's coefficients for W switch near these structures, by a step of about 0.13 eV for each such atom, so HSE06-D3(BJ)'s values are less sure."]}}, "SiO₂": {"form": "a layer of PC₄H₁₀O₃ from BuPO₃H₂, held by O–Si bonds, in place of some of the face's OH (BuPO₃H₂ + OH* → PC₄H₁₀O₃* + H₂O)", "molecules_in_the_cell": 5, "molecules_per_nm2": 3.4, "height_Å": 6.0, "bonds_to_the_face": {"O–Si": {"for_each_molecule": 1.0, "mean_Å": 1.62}}, "hydrogen_bonds": {"the face's O–H to its O": {"for_each_molecule": 0.2, "mean_Å": 1.59}, "its O–H to the face's O": {"for_each_molecule": 0.2, "mean_Å": 1.89}}, "share_of_the_face_hidden_from_above": 0.88, "widest_opening_from_above_Å": 2.2, "widest_opening_with_one_missing_Å": 2.9, "face's_protons_left_in_the_cell": {"O–H": 1}, "energy_of_adding_the_first_eV": {"r²SCAN+rVV10": -1.03, "rev-vdW-DF2": -1.0, "optB88-vdW": -1.17, "HSE06-D3(BJ)": -1.16, "ωB97M-V": -1.01, "spread": "0.17 eV (17%)"}, "loss_by_heat": {"equation": "C₄H₁₀O₃P* + H* → BuPO₃H₂", "doubts": ["Some of these results are doubtful; see the notes after them."], "note": "In r²SCAN+rVV10 its top is crossed far faster than this, and the rate is set by the escape of what leaves.", "reaction_energy_with_the_by_product_in_the_gas_eV": {"r²SCAN+rVV10": 3.76, "rev-vdW-DF2": 3.46, "optB88-vdW": 3.73, "HSE06-D3(BJ)": 3.72, "ωB97M-V": 3.72, "spread": "0.30 eV (8%)"}, "vibrations": "calculated", "notes_on_the_results": {"doubts": ["The layer is crowded, in that its weakest molecule gains 0.4 eV less than a lone one in r²SCAN+rVV10. Any one molecule's loss can relieve that, so a fast loss may only thin the layer.", "At the end of the path of C₄H₁₀O₃P* + H* → BuPO₃H₂, what should leave has given a proton away, and is still bonded to the face's Si. So that state isn't the equation's products, and no energy is given for those on the surface."]}}, "loss_by_H₂": {"equation": "C₄H₁₀O₃P* + H₂ → BuPO₃H₂ + H*", "doubts": ["Some of these results are doubtful; see the notes after them."], "vibrations": "calculated", "notes_on_the_results": {"doubts": ["The layer is crowded, in that its weakest molecule gains 0.4 eV less than a lone one in r²SCAN+rVV10. Any one molecule's loss can relieve that, so a fast loss may only thin the layer."]}}}}, "precursor_on_a_full_layer": {"oxidised W": {"note": "These take the layer as given, though r²SCAN+rVV10 doesn't show it to stay at 400 or 550 °C.", "cell": "1.46 nm², with 137 atoms in the slab and its layer, 1×1 k-points and a cutoff of 540 eV", "doubts": ["Some of these results are doubtful; see the notes after them."], "whole_molecule": {"held_by": "bonding of its Mo to an inhibitor's O and hydrogen bonding of its Cl to the face's H", "shortest_distances_Å": {"its Cl to the face's H": 2.05, "its Mo to an inhibitor's O": 2.05}, "height_of_its_Mo_above_the_undisturbed_layer's_highest_heavy_atom_Å": -0.2, "bader_charge_of_the_bound_molecule_e": -0.14, "binding_energy_eV": {"r²SCAN+rVV10": -0.96, "rev-vdW-DF2": -0.72, "optB88-vdW": -0.98, "HSE06-D3(BJ)": -1.24, "spread": "0.52 eV (54%)"}, "vibrations": "estimated", "desorption": {"log10_prefactor_per_second_at_400_C": 17.3, "log10_rate_constant_per_second": {"r²SCAN+rVV10": [9.0, 10.9, 12.0], "rev-vdW-DF2": [11.2, 12.6, "at once"], "optB88-vdW": [8.8, 10.7, 11.9], "HSE06-D3(BJ)": [6.2, 8.7, 10.3], "spread": [5.0, 3.9, null]}}}, "fastest_reaction_by_r²SCAN+rVV10_at_400_C": {"equation": "[C₄H₉O₃P]H* + MoCl₅ → [C₄H₉O₃P]MoCl₄* + HCl, where the inhibitor's group is in square brackets", "doubts": ["Some of these results are doubtful; see the notes after them."], "sort": "an attack at the inhibitor's own O–H, with the precursor bonding to that group's free O", "reaction_energy_with_the_by_product_in_the_gas_eV": {"r²SCAN+rVV10": 0.41, "rev-vdW-DF2": 0.47, "optB88-vdW": 0.27, "HSE06-D3(BJ)": 0.07, "spread": "0.40 eV (98%)"}, "vibrations": "estimated", "notes_on_the_results": {"doubts": ["Its energy rises all the way to its products, with no transition state.", "Its product's acid group has another O that could also bond to the Mo. That chelate wasn't searched for, and may be lower.", "In the learned potential its products didn't keep the equation's bonds while they lay together on the surface, so only their energy apart is given."]}}, "notes_on_the_results": {"doubts": ["D3's coefficients for W switch near these structures, by a step of about 0.13 eV for each such atom, so HSE06-D3(BJ)'s values are less sure."]}}, "SiO₂": {"cell": "1.45 nm², with 181 atoms in the slab and its layer, 1×1 k-points and a cutoff of 540 eV", "doubts": ["Some of these results are doubtful; see the notes after them."], "not_searched": ["The clean face's reaction MoCl₅ → MoCl₄* + Cl* wasn't searched here."], "whole_molecule": {"held_by": "no bond or hydrogen bond, going by distances", "shortest_distances_Å": {"its Mo to an inhibitor's O": 3.42}, "height_of_its_Mo_above_the_undisturbed_layer's_highest_heavy_atom_Å": -1.8, "bader_charge_of_the_bound_molecule_e": 0.01, "binding_energy_eV": {"r²SCAN+rVV10": -0.8, "rev-vdW-DF2": -0.63, "optB88-vdW": -0.97, "HSE06-D3(BJ)": -0.9, "spread": "0.34 eV (42%)"}, "vibrations": "estimated", "desorption": {"log10_prefactor_per_second_at_400_C": 16.5, "log10_rate_constant_per_second": {"r²SCAN+rVV10": [11.3, 12.5, 13.2], "rev-vdW-DF2": [12.9, "at once", "at once"], "optB88-vdW": [9.7, 11.2, 12.2], "HSE06-D3(BJ)": [10.3, 11.7, 12.6], "spread": [3.2, null, null]}}}, "fastest_reaction_by_r²SCAN+rVV10_at_400_C": {"equation": "[C₄H₉O₃P]H* + MoCl₅ → [C₄H₉O₃P]MoCl₄* + HCl, where the inhibitor's group is in square brackets", "doubts": ["Some of these results are doubtful; see the notes after them."], "sort": "an attack at the inhibitor's own O–H", "lengths_at_its_top_Å": {"O–H, parting": 1.31, "H–Cl, forming": 1.49, "Mo–O, forming": 2.1}, "reaction_energy_with_the_by_product_in_the_gas_eV": {"r²SCAN+rVV10": 0.03, "rev-vdW-DF2": 0.1, "optB88-vdW": -0.19, "HSE06-D3(BJ)": -0.1, "spread": "0.29 eV"}, "desorption_barrier_of_the_by_product_eV": {"r²SCAN+rVV10": 0.67, "rev-vdW-DF2": 0.6, "optB88-vdW": 0.7, "HSE06-D3(BJ)": 0.67, "spread": "0.10 eV (15%)"}, "vibrations": "calculated and estimated", "log10_prefactor_per_second_at_400_C": 12.2, "notes_on_the_results": {"doubts": ["Its saddle wasn't followed down to the reactants and the products.", "Its product's acid group has another O that could also bond to the Mo. That chelate wasn't searched for, and may be lower."]}}, "notes_on_the_results": {"doubts": ["D3's coefficients for Mo switch near these structures, by a step of about 0.10 eV for each such atom, so HSE06-D3(BJ)'s values are less sure."]}}}, "precursor_on_a_layer_with_one_molecule_missing": {"oxidised W": {"note": "These take the layer as given, though r²SCAN+rVV10 doesn't show it to stay at 400 or 550 °C.", "cell": "1.46 nm², with 121 atoms in the slab and its layer, 1×1 k-points and a cutoff of 540 eV", "doubts": ["Some of these results are doubtful; see the notes after them."], "whole_molecule": {"held_by": "bonding of its Mo to an inhibitor's O and hydrogen bonding of its Cl to the face's H", "shortest_distances_Å": {"its Cl to the face's H": 2.05, "its Mo to an inhibitor's O": 2.03}, "height_of_its_Mo_above_the_undisturbed_layer's_highest_heavy_atom_Å": -0.3, "bader_charge_of_the_bound_molecule_e": -0.14, "binding_energy_eV": {"r²SCAN+rVV10": -1.02, "rev-vdW-DF2": -0.79, "optB88-vdW": -1.02, "HSE06-D3(BJ)": -1.32, "spread": "0.53 eV (52%)"}, "vibrations": "estimated", "desorption": {"log10_prefactor_per_second_at_400_C": 17.9, "log10_rate_constant_per_second": {"r²SCAN+rVV10": [8.2, 10.4, 11.7], "rev-vdW-DF2": [10.3, 12.0, 13.1], "optB88-vdW": [8.2, 10.4, 11.7], "HSE06-D3(BJ)": [5.2, 8.1, 9.9], "spread": [5.1, 3.9, 3.2]}}}, "other_reactions": [{"equation": "O–H* + MoCl₅ → O–MoCl₄* + HCl", "r²SCAN+rVV10": {"reaction_energy_with_the_by_product_in_the_gas_eV": -0.58}}, {"equation": "MoCl₅ → MoCl₄* + Cl*", "doubts": ["Some of these results are doubtful; see the notes after them."], "r²SCAN+rVV10": {"reaction_energy_eV": -1.04}, "notes_on_the_results": {"doubts": ["At 400 °C its product mostly falls back.", "Its saddle wasn't followed down to the reactants and the products."]}}], "notes_on_the_results": {"doubts": ["D3's coefficients for W switch near these structures, by a step of about 0.13 eV for each such atom, so HSE06-D3(BJ)'s values are less sure."]}}, "SiO₂": {"cell": "1.45 nm², with 165 atoms in the slab and its layer, 1×1 k-points and a cutoff of 540 eV", "not_searched": ["The clean face's reaction MoCl₅ → MoCl₄* + Cl* wasn't searched here."], "whole_molecule": {"held_by": "bonding of its Mo to an inhibitor's O and hydrogen bonding of its Cl to the face's H", "shortest_distances_Å": {"its Cl to the face's H": 2.18, "its Mo to an inhibitor's O": 2.05}, "height_of_its_Mo_above_the_undisturbed_layer's_highest_heavy_atom_Å": -3.0, "bader_charge_of_the_bound_molecule_e": -0.15, "binding_energy_eV": {"r²SCAN+rVV10": -1.66, "rev-vdW-DF2": -1.53, "optB88-vdW": -1.87, "HSE06-D3(BJ)": -1.83, "spread": "0.34 eV (20%)"}, "vibrations": "estimated", "desorption": {"log10_prefactor_per_second_at_400_C": 17.6, "log10_rate_constant_per_second": {"r²SCAN+rVV10": [2.2, 5.6, 7.8], "rev-vdW-DF2": [3.4, 6.6, 8.6], "optB88-vdW": [0.1, 4.0, 6.5], "HSE06-D3(BJ)": [0.5, 4.3, 6.7], "spread": [3.3, 2.6, 2.1]}}}, "fastest_reaction_by_r²SCAN+rVV10_at_400_C": {"equation": "[C₄H₉O₃P]H* + MoCl₅ → [C₄H₉O₃P]MoCl₄* + HCl, where the inhibitor's group is in square brackets", "doubts": ["Some of these results are doubtful; see the notes after them."], "sort": "an attack at the inhibitor's own O–H, with the precursor bonding to that group's free O", "reaction_energy_with_the_by_product_in_the_gas_eV": {"r²SCAN+rVV10": 0.0, "rev-vdW-DF2": 0.0, "optB88-vdW": -0.33, "HSE06-D3(BJ)": -0.2, "spread": "0.33 eV"}, "vibrations": "estimated", "notes_on_the_results": {"doubts": ["Its energy rises all the way to its products, with no transition state.", "Its product's acid group has another O that could also bond to the Mo. That chelate wasn't searched for, and may be lower.", "In the learned potential its products didn't keep the equation's bonds while they lay together on the surface, so only their energy apart is given."]}}}}, "comparison": {"about": "These are calculated steps on ideal slabs, and no forecast of whether or where a film grows, even where the methods agree. A rule that we built on such steps called 22 of 50 published cases of selective deposition rightly (44%), where always saying “no selectivity” gets 25. What follows comes from the same states as the rates above. The precursor's uptake is how often an empty site gains it for at least a second. Where the bound molecule stays that long, every collision is assumed to count, less any that a calculated saddle before that state turns back. Otherwise it's the collisions times the chance of its likeliest reaction that leaves its central atom there. It has a range where a product can fall back or carry that atom off, or where the whole molecule, if it ignored its neighbours, would fill most sites but leaves within a second, as the further step that uses that state up takes a second or no time. Where r²SCAN+rVV10 has a by-product leave within that second, its calculated exit is the further step, and gives no range. By our own criterion the inhibitor stays where a lone molecule takes the layer's form within 100 s at 100 Pa, and then can't return to the gas within a second. A form that loses an H to a metal, or an acidic one to a bare metallic nitride's N or a metal's adsorbed O (whose hop to the metal is assumed), stays instead unless it's over 0.2 eV uphill in free energy, with that H adsorbed or gone as H₂ at 0.1 Pa, and always where we lack the H's energy. The layer is then taken to be complete, unless heat removes one of its molecules, or takes one over the top of a scission on a metal (other than a β hydrogen's), within a second, which may only thin it, and the precursor then has no rate. Nor has it where a form that wouldn't last crosses such a top, or loses one of two fragments other than H, sooner than it returns to the gas. Otherwise, where no form stays the surface is taken to be clean, though a few molecules may still break there, and where only another form does, whose layer wasn't calculated, the precursor has no rate. A layer is full by our own cut-off on what a further molecule gains, and a missing molecule's site is as it was before the inhibitor came. Further bonds, cross-links and reactions of a molecule's leftover ligands are left out, and only a few sorts of loss were searched. A form that has given off a by-product is assumed not to return, though on a hydroxylated oxide it might, by taking a neighbouring OH's proton.", "the_inhibitor's_fate": {"oxidised W": {"r²SCAN+rVV10": ["stays", "thins or decomposes", "thins or decomposes"], "rev-vdW-DF2": ["stays", "thins or decomposes", "thins or decomposes"], "optB88-vdW": ["stays", "thins or decomposes", "thins or decomposes"], "HSE06-D3(BJ)": ["stays", "thins or decomposes", "thins or decomposes"], "ωB97M-V": ["stays", "thins or decomposes", "thins or decomposes"]}, "SiO₂": {"r²SCAN+rVV10": ["stays", "stays", "stays"], "rev-vdW-DF2": ["stays", "stays", "stays"], "optB88-vdW": ["stays", "stays", "stays"], "HSE06-D3(BJ)": ["stays", "stays", "stays"], "ωB97M-V": ["stays", "stays", "stays"]}}, "log10_of_the_precursor's_uptake_on_oxidised W_over_that_on_SiO₂": {"without the inhibitor": {"r²SCAN+rVV10": ["-2.5 to 1.0", "-1.7 to 1.6", "-1.3 to 1.6"], "rev-vdW-DF2": ["-2.3 to 1.5", "-1.6 to 1.4", "-1.3 to 1.2"], "optB88-vdW": ["-1.9 to 0.0", "-1.8 to 0.4", "-1.5 to 0.7"], "HSE06-D3(BJ)": ["-2.7 to 0.3", "-2.0 to 1.1", "-1.6 to 1.6"], "spread": [1.5, 1.2, 0.9]}}, "at_400_C": {"the inhibitor": "By r²SCAN+rVV10, on oxidised W the inhibitor thins or decomposes, and on SiO₂ it stays. On oxidised W the inhibitor's own barrier is rough, as its top is no saddle. On oxidised W heat removes a better-held molecule of the layer in about 10^-2 s (C₄H₁₀O₃P* + H* → BuPO₃H₂, +2.6 eV). What that leaves can differ from the calculated gap.", "without the inhibitor": "By r²SCAN+rVV10, on oxidised W the precursor is taken up by reacting (O–H* + MoCl₅ → O–MoCl₄* + HCl), at about 10^1 s⁻¹, or at about 10^4 s⁻¹ if the product of another path (MoCl₅ → MoCl₄* + Cl*), which can fall back, is used up at once. On oxidised W that reaction may have an easier way than the one that is given, so the rate may be too low. On SiO₂ the precursor is taken up by reacting (O–H* + MoCl₅ → O–MoCl₄* + HCl), at about 10^2 s⁻¹. On SiO₂ that reaction may have an easier way than the one that is given, so the rate may be too low. Its calculated uptake is left undecided between the two by all 4 methods. It's over 1 s⁻¹ on both by r²SCAN+rVV10, optB88-vdW and HSE06-D3(BJ)."}}}